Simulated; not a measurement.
{"formula": "Cs2VCl4F2", "space_group": "C2/m", "property": "effective masses", "method": {"name": "r²SCAN+U+rVV10 without spin–orbit coupling or phonons, as the bare bands' conductivity masses, averaged over each edge's carriers at 300 K", "program": "The DFT code and BoltzTraP2 26.3.1"}, "notes": ["A carrier's mass is the harmonic mean over directions.", "The distance to the next band is the least at one k-point, among the states within 0.1 eV of the edge.", "The masses are averaged over magnetic domains.", "The moments are held in their order, which a real crystal may have lost at 300 K. Another order, even of nearly the same energy, can halve or double a heavy mass.", "Values are capped at 50 mₑ. A heavier mass is only rough, and the interpolation's noise can make it far too light.", "These masses can depend strongly on the U, and with the same U two codes differed by a quarter in one of our tests. Real carriers in such a crystal may hop as small polarons, which are left out.", "The remaining notes are on the crystal's structure and ground state.", "In our tests on five chlorides and bromides, the gap in r²SCAN with a U was up to 1.5 eV too narrow. We have tested no fluoride, whose gap may be several eV too narrow.", "r²SCAN+U+rVV10 can choose the wrong magnetic order, or give one to a crystal that really has none.", "A U can give moments to a compound with one d electron that really has none, as it does the metal SrVO₃, and VO₂, whose ions really pair."], "caution": "Some of these results are doubtful; see the notes after them.", "values": {"electron_mass_mₑ": "over 50", "electron_masses_by_direction_mₑ": {"at 19° from the normal to the bc plane": 46, "along b": "over 50", "at 19° from c": "over 50"}, "electron_density_of_states_mass_mₑ": 22, "effective_density_of_conduction_states_at_300_K_per_cm3": 2.5e+21, "distance_to_the_next_conduction_band_of_its_spin_eV": 0.0, "hole_mass_mₑ": 12, "hole_masses_by_direction_mₑ": {"along b": 11, "at 9° from the normal to the bc plane": 11, "at 9° from c": 16}, "hole_density_of_states_mass_mₑ": 7.5, "effective_density_of_valence_states_at_300_K_per_cm3": 5.1e+20, "distance_to_the_next_valence_band_of_its_spin_eV": 0.14}, "structure": {"cell": {"a": 12.121, "b": 7.087, "c": 7.148, "beta": 126.51}, "sites": [["Cs", "4i", 0.2492, 0, 0.7784], ["V", "2a", 0, 0, 0], ["Cl", "8j", 0.0186, 0.2346, 0.2507], ["F", "4i", 0.1816, 0, 0.1536]], "relaxed_in": "r²SCAN+U+rVV10 (U = 1 eV on V)", "starting_structure": "a calculated one, made by putting other elements into a structure from the Materials Project or the Crystallography Open Database and relaxing it with the learned potential PET-OMat"}, "ground_state": {"method": "r²SCAN+U+rVV10", "program": "dft", "energy_above_hull_meV_per_atom": 0, "magnetic_order": "antiferromagnetic"}, "notes_on_the_results": {"notes": ["Electrons: 46.3 mₑ at 19° from the normal to the bc plane, 110 along b and 120 at 19° from c, with a harmonic mean of 77. Their density-of-states mass, with all bands and valleys, is 21.7 mₑ. At the edge's own wavevector, the next band of its spin lies 0.05 eV higher. Among the states within 0.1 eV of the edge, that vertical distance falls to zero.", "The gap of these bands, 1.65 eV, is well under HSE06's, 3.06, but HSE06 can overstate the gaps of such compounds, so either may be the nearer.", "The magnetic cell is twice as large as the crystal's primitive cell. That folds the bands, so the next band can be the same one, brought from another wavevector.", "A check of the slopes at some points suggests that the interpolation makes the electrons about 13% too heavy."], "on_the_method": {"known_error": "We have no test on magnets or on bands as narrow as its electrons' and holes', whose masses depend strongly on the functional and the U, and whose real carriers often hop as small polarons."}}, "run_times": {"this_property": ["r²SCAN+U+rVV10 single point with band energies, 4 runs (18 atoms, 90 k-points, spin-polarised): from 18 s (bands at 51 k-points) to 82 s (bands at 320 k-points) on 16 vCPUs, summing to 3.1 min.", "BoltzTraP2, band interpolation and Boltzmann transport (18 atoms, 10 bands, 267 irreducible k-points): 3 s on 4 vCPUs (AMD EPYC).", "Together these used 51 vCPU-minutes."]}}